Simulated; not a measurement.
{"formula": "BiClF8", "space_group": "P-1", "property": "electric field gradients and quadrupole couplings", "method": {"name": "r²SCAN+rVV10", "program": "dft", "known_error": "In our tests on 74 crystals, 83 quadrupole couplings of various elements lay typically 10% from the measured ones, and within 25% four times in five, though small ones can be far off."}, "notes": ["The gradients are for atoms at rest. Vzz is the tensor's principal value of largest size. A coupling is the size of eQVzz/h, for the isotope's tabulated quadrupole moment Q (Stone, IAEA, INDC(NDS)-0833, 2021, and for Bi arXiv:2503.19488). A site's number counts its element's sites in the structure's order. The gradients are calculated with harder PAW data than usual, which can change the gradients at elements other than Bi by about a tenth.", "Spin–orbit coupling is left out, which can move the gradients at and beside Bi. In our tests it moved some heavy elements' by next to nothing, and Bi's in Bi₂Se₃ by over half.", "The remaining notes are on the crystal's structure and ground state.", "In a crystal of molecules, the gap in r²SCAN+rVV10 was typically 35 to 45% narrower than by G₀W₀ in our tests."], "structure": {"cell": {"a": 4.977, "b": 5.603, "c": 10.433, "alpha": 91.2, "beta": 96.14, "gamma": 93.53}, "sites": [["Bi", "1a", 0, 0, 0], ["Bi", "1b", 0, 0, 0.5], ["Cl", "2i", 0.4292, 0.4003, 0.253], ["F", "2i", 0.1103, 0.7134, 0.4099], ["F", "2i", 0.1205, 0.2167, 0.3565], ["F", "2i", 0.1825, 0.8345, 0.1476], ["F", "2i", 0.1908, 0.3238, 0.0669], ["F", "2i", 0.2971, 0.9395, 0.8936], ["F", "2i", 0.3579, 0.0431, 0.605], ["F", "2i", 0.3572, 0.4623, 0.8274], ["F", "2i", 0.3993, 0.5459, 0.6103]], "relaxed_in": "r²SCAN+rVV10", "starting_structure": "a measured one from the Crystallography Open Database"}, "values": {"sites": {"Bi1": {"Vzz_1e21_V_per_m2": 32.0, "asymmetry": 0.12, "Vzz_axis": "towards a neighbouring F", "isotope": "209Bi", "quadrupole_coupling_size_MHz": 327, "highest_NQR_line_MHz": 54.4}, "Bi2": {"Vzz_1e21_V_per_m2": 32.6, "asymmetry": 0.17, "Vzz_axis": "towards a neighbouring F", "isotope": "209Bi", "quadrupole_coupling_size_MHz": 333, "highest_NQR_line_MHz": 55.3}, "Cl": {"Vzz_1e21_V_per_m2": -76.9, "asymmetry": 0.21, "isotope": "35Cl", "quadrupole_coupling_size_MHz": 152, "highest_NQR_line_MHz": 76.6}, "F1": {"Vzz_1e21_V_per_m2": 20.2, "asymmetry": 0.02}, "F2": {"Vzz_1e21_V_per_m2": 17.7, "asymmetry": 0.19}, "F3": {"Vzz_1e21_V_per_m2": 19.8, "asymmetry": 0.06}, "F4": {"Vzz_1e21_V_per_m2": 14.7, "asymmetry": 0.45}, "F5": {"Vzz_1e21_V_per_m2": 19.5, "asymmetry": 0.03}, "F6": {"Vzz_1e21_V_per_m2": 19.7, "asymmetry": 0.04}, "F7": {"Vzz_1e21_V_per_m2": 37.6, "asymmetry": 0.22}, "F8": {"Vzz_1e21_V_per_m2": 36.9, "asymmetry": 0.22}}}, "ground_state": {"method": "r²SCAN+rVV10", "program": "dft", "energy_above_hull_meV_per_atom": 0, "magnetic_order": "none"}, "notes_on_the_results": {"notes": ["By Löwdin's projections, Bi1's p orbital along the axis of Vzz holds 0.46 electrons, and the two across it 0.45 each on average; Bi2's p orbital along the axis of Vzz holds 0.45 electrons, and the two across it 0.45 each on average. These counts move charge from anions to cations, so they compare only between sites with like neighbours, and to about 0.03 electron. In our tests an imbalance of under 0.2 electron followed the gradient poorly.", "The remaining notes are on the crystal's structure and ground state.", "Its volume ends 6% smaller than in the measured structure from which it began. The calculation leaves out thermal and zero-point expansion.", "An estimate puts this formula's other structure higher. It rests on a stored DFT result in the DFT code's r²SCAN, shifted by a fit to the scale of the DFT code's r²SCAN+rVV10. Only the shift depends on a structure that a learned potential relaxed."]}, "run_times": {"this_property": ["r²SCAN+rVV10 single point with electric field gradients (20 atoms, 144 k-points, 800 eV cutoff): 52 s on 16 vCPUs (AMD EPYC).", "r²SCAN+rVV10 single point (20 atoms, 144 k-points): 18 s on 16 vCPUs (AMD EPYC).", "Together these used 19 vCPU-minutes."]}}